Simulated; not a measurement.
{"material": "amorphous Ca₀.₆Si₀.₄O₁.₄ on monolayer WSe₂", "family": "amorphous insulators on monolayer channels", "design": {"channel": "WSe2", "host": "Ca", "guest": "Si", "share": 0.4, "nitrogen": 0}, "what": "one periodic stack of amorphous Ca₀.₆Si₀.₄O₁.₄ and monolayer WSe₂, with two interfaces", "formula": "Ca33W12H8O81Se24Si22", "method": "A stack is periodic, with one perfect trigonal prismatic sheet of 12 formula units between the two faces of a film of the insulator. The film was melted and quenched alone by the learned potential PET-MAD, with every mass set to 25 u, and four hydrogens on each face, which extra anions balance (two H₂O in an oxide). Restraints kept it within 21 Å, the anions apart, and each hydrogen on an anion near its face. That potential, with D3's dispersion, laid the sheet on the film and set the stack's height. Then r²SCAN+rVV10 relaxed its atoms for up to about eight steps at Γ, and r²SCAN at one other k-point lined up the sheet and the film's middle by the potentials at their atoms. The insulator's edges are medians over 6 cells of the glass alone, which PET-MAD quenched and r²SCAN relaxed. They are from PBE0 with 1/ε∞ of exact exchange, in one snapshot of PET-MAD's zero-point and 300 K vibrations. The sheet is cut from the 2H crystal, as r²SCAN+rVV10 relaxes that. Its edges are the free sheet's in HSE06, each moved as spin–orbit coupling moves r²SCAN's. The code is our DFT code, but for the crystal, the spin–orbit shifts and the glass's ε∞, which are VASP's.", "check_against_measurements": {"summary": "This method failed its check, against 20 barriers for holes by photoemission on MoS₂ and WS₂ of one or more layers. A change of insulator was 1.31 eV off (root mean square), where 0.5 was allowed and predicting no change gives 1.28. The values were 1.0 eV off, and the worst, one each of TiO₂ and ZnO, 2.5 eV. Three changes of channel on silica were 0.95 eV off, against 0.57. Six conduction edges by internal photoemission were from 0.4 eV too low to 1.4 eV too high. These figures are from before hydrogen was tethered to the anions in the melt. The channel's gap, which the barrier for electrons subtracts, is unchecked, as are the density, the permittivity and the bonds.", "properties": {}}, "caveats": ["The barriers rest on the dipoles of the film's faces, which the potential and the assumed amount of hydrogen set, and the standard errors leave that out. The potential feels no long-range field, and nothing keeps a film unpolarised. So a stack's barriers are for the film's middle, between faces whose own can differ by 2 eV. An insulator that is grown on a sheet may meet it quite differently, and its screening of the sheet's gap isn't included.", "A stack has a gap if r²SCAN gives it over 0.3 eV at its one k-point. The others are averaged in, and the mean is unsound if they are the majority.", "By our own rule, a cell is partly crystallised if its cations' strongest Bragg peak is over half a perfect crystal's. Glassy ones have 0.15 to 0.4 of it, and some lie between.", "The hybrid's gaps of these glasses can miss those of real films by about 2 eV either way. Silica's is 9.9 eV against a measured 8.9 (Afanas'ev and Stesmans, 2000).", "The quick quench leaves defects in some films, such as molecules of water, or silicon with under four anions."], "this_stack": {"electron_barrier_ev": 2.477, "hole_barrier_ev": 2.535, "r2scan_gap_at_one_k_point_ev": 1.473}, "mean_of_all_stacks": {"electron_barrier_ev": 2.675, "hole_barrier_ev": 2.337, "percent_with_a_gap": 100.0}, "partly_crystallised": false, "strongest_bragg_peak_of_the_cations": 0.214, "closest_pair_across_without_hydrogen": {"atoms": "Se–O", "angstrom": 3.04}, "hydrogens_on_no_anion": 0, "quench_ps": 15.3, "structure_from_learned_potential": {"lattice_angstrom": [[11.424, 0.0, 0.0], [-5.712, 9.894, 0.0], [0.0, 0.0, 26.57]], "sites_fractional": [["W", 0.1555, 0.6476, 0.0575], ["Se", 0.8224, 0.3141, 0.9945], ["Se", 0.8222, 0.3144, 0.1194], ["W", 0.3206, 0.9796, 0.0569], ["Se", 0.9897, 0.6475, 0.9944], ["Se", 0.9882, 0.6473, 0.1199], ["W", 0.1562, 0.1474, 0.0569], ["Se", 0.8214, 0.8128, 0.9949], ["Se", 0.8221, 0.8139, 0.1198], ["W", 0.3215, 0.4796, 0.0581], ["Se", 0.9884, 0.1472, 0.9944], ["Se", 0.9879, 0.1463, 0.1183], ["W", 0.4885, 0.8146, 0.058], ["Se", 0.1569, 0.4812, 0.9953], ["Se", 0.1545, 0.4802, 0.1202], ["W", 0.4885, 0.3147, 0.0571], ["Se", 0.1549, 0.9802, 0.9941], ["Se", 0.1553, 0.9808, 0.1198], ["W", 0.6555, 0.646, 0.0581], ["Se", 0.3223, 0.315, 0.9946], ["Se", 0.3219, 0.3133, 0.1202], ["W", 0.8209, 0.9799, 0.057], ["Se", 0.4887, 0.6469, 0.9963], ["Se", 0.4888, 0.6473, 0.1203], ["W", 0.6554, 0.1476, 0.0572], ["Se", 0.3225, 0.8133, 0.9948], ["Se", 0.3217, 0.8145, 0.1201], ["W", 0.8223, 0.4812, 0.0571], ["Se", 0.4884, 0.1474, 0.9947], ["Se", 0.4867, 0.1467, 0.1185], ["W", 0.9893, 0.8139, 0.0573], ["Se", 0.6556, 0.4813, 0.9945], ["Se", 0.6557, 0.479, 0.1198], ["W", 0.9892, 0.3147, 0.057], ["Se", 0.6544, 0.9805, 0.9949], ["Se", 0.6557, 0.9816, 0.1202], ["Si", 0.9068, 0.1371, 0.4625], ["O", 0.9204, 0.6869, 0.5819], ["O", 0.1186, 0.8522, 0.8473], ["O", 0.9697, 0.4835, 0.2507], ["O", 0.4329, 0.9741, 0.6515], ["O", 0.6594, 0.4867, 0.3086], ["O", 0.3762, 0.9883, 0.814], ["Si", 0.685, 0.5275, 0.8178], ["O", 0.9539, 0.7631, 0.4728], ["O", 0.0503, 0.8697, 0.6547], ["Si", 0.5237, 0.6752, 0.8507], ["O", 0.5117, 0.8414, 0.711], ["O", 0.5911, 0.679, 0.3053], ["Ca", 0.6904, 0.201, 0.4979], ["O", 0.5515, 0.8335, 0.6184], ["O", 0.4841, 0.4732, 0.4869], ["O", 0.8048, 0.6685, 0.6687], ["O", 0.3719, 0.8328, 0.5392], ["O", 0.2541, 0.2174, 0.3936], ["O", 0.3876, 0.5335, 0.5703], ["O", 0.2103, 0.1915, 0.6139], ["Ca", 0.2996, 0.8298, 0.3596], ["O", 0.3351, 0.7747, 0.4428], ["O", 0.3822, 0.5748, 0.8792], ["Si", 0.2204, 0.9074, 0.7957], ["Ca", 0.4121, 0.3994, 0.6238], ["Ca", 0.5978, 0.4554, 0.4006], ["O", 0.7695, 0.2636, 0.3311], ["Si", 0.9103, 0.7828, 0.6247], ["Ca", 0.7035, 0.8419, 0.6715], ["Ca", 0.1315, 0.0778, 0.6934], ["O", 0.8448, 0.5455, 0.4023], ["Ca", 0.2383, 0.6059, 0.5765], ["Si", 0.2259, 0.4791, 0.8627], ["Si", 0.213, 0.6228, 0.4617], ["O", 0.7703, 0.0329, 0.264], ["Ca", 0.1235, 0.9221, 0.31], ["Ca", 0.7568, 0.3132, 0.7578], ["O", 0.6245, 0.8029, 0.8863], ["O", 0.6667, 0.9293, 0.3679], ["Si", 0.683, 0.5722, 0.7071], ["Ca", 0.114, 0.0076, 0.44], ["O", 0.1399, 0.5446, 0.4121], ["O", 0.6255, 0.3521, 0.4876], ["O", 0.5372, 0.0006, 0.4678], ["Ca", 0.557, 0.2352, 0.294], ["Ca", 0.161, 0.5383, 0.2996], ["O", 0.5413, 0.1746, 0.7333], ["O", 0.6153, 0.4804, 0.5701], ["Si", 0.2532, 0.1296, 0.5662], ["O", 0.5772, 0.5509, 0.2219], ["Si", 0.4463, 0.8392, 0.6564], ["O", 0.1263, 0.721, 0.3086], ["O", 0.2754, 0.9541, 0.4796], ["O", 0.9657, 0.7978, 0.3735], ["Ca", 0.1162, 0.8142, 0.5318], ["Ca", 0.3841, 0.6213, 0.7332], ["Ca", 0.9231, 0.3971, 0.3907], ["O", 0.3897, 0.2635, 0.5441], ["O", 0.1245, 0.0512, 0.5307], ["O", 0.5874, 0.5761, 0.8412], ["Ca", 0.4017, 0.194, 0.7931], ["O", 0.1255, 0.6233, 0.5086], ["O", 0.3836, 0.2771, 0.7094], ["O", 0.1428, 0.4562, 0.7075], ["Si", 0.4308, 0.5855, 0.3263], ["O", 0.6191, 0.369, 0.8105], ["O", 0.0665, 0.3367, 0.3457], ["O", 0.5024, 0.7372, 0.8005], ["O", 0.8224, 0.5867, 0.8546], ["O", 0.5567, 0.5924, 0.6966], ["Si", 0.4404, 0.5761, 0.5137], ["O", 0.969, 0.5107, 0.6592], ["O", 0.6488, 0.2346, 0.2193], ["Ca", 0.8121, 0.8518, 0.3485], ["O", 0.3088, 0.5571, 0.4815], ["O", 0.5694, 0.7257, 0.5056], ["O", 0.0304, 0.2355, 0.7616], ["Si", 0.3374, 0.154, 0.3658], ["O", 0.747, 0.6047, 0.7637], ["Ca", 0.1802, 0.25, 0.3016], ["Ca", 0.2098, 0.3775, 0.4158], ["O", 0.9757, 0.4368, 0.7818], ["Si", 0.8798, 0.6972, 0.4191], ["O", 0.829, 0.8509, 0.6015], ["O", 0.6546, 0.4184, 0.6927], ["O", 0.3223, 0.1631, 0.3043], ["O", 0.8231, 0.0803, 0.5166], ["Ca", 0.7698, 0.7204, 0.5205], ["O", 0.8204, 0.728, 0.2682], ["Si", 0.6656, 0.6063, 0.2742], ["O", 0.4406, 0.5327, 0.3818], ["Ca", 0.5488, 0.759, 0.4181], ["Si", 0.0209, 0.4027, 0.6624], ["O", 0.0752, 0.3809, 0.6101], ["O", 0.8984, 0.0289, 0.7004], ["O", 0.193, 0.0136, 0.765], ["O", 0.7319, 0.6924, 0.423], ["O", 0.3105, 0.0304, 0.5845], ["O", 0.8243, 0.2026, 0.4332], ["O", 0.1282, 0.5301, 0.8806], ["O", 0.2507, 0.9939, 0.3794], ["O", 0.9994, 0.0252, 0.308], ["O", 0.3354, 0.4764, 0.2852], ["Ca", 0.0416, 0.6197, 0.8336], ["O", 0.0567, 0.257, 0.4802], ["Ca", 0.914, 0.995, 0.2327], ["Ca", 0.8763, 0.1255, 0.3461], ["O", 0.2262, 0.4735, 0.7984], ["O", 0.8945, 0.2628, 0.6879], ["Ca", 0.1183, 0.7255, 0.6881], ["O", 0.188, 0.3256, 0.8799], ["O", 0.507, 0.2275, 0.635], ["O", 0.3842, 0.6976, 0.3321], ["O", 0.4725, 0.0041, 0.3188], ["O", 0.047, 0.2339, 0.2311], ["Si", 0.4627, 0.0809, 0.6064], ["O", 0.2942, 0.7083, 0.6553], ["Ca", 0.5662, 0.8941, 0.291], ["Si", 0.5331, 0.3857, 0.5219], ["O", 0.7592, 0.1119, 0.7632], ["O", 0.5862, 0.1126, 0.5709], ["Ca", 0.6071, 0.9224, 0.544], ["Ca", 0.5416, 0.9546, 0.7815], ["Ca", 0.8391, 0.2531, 0.2504], ["Si", 0.381, 0.9033, 0.4848], ["O", 0.497, 0.2315, 0.3807], ["Si", 0.0865, 0.3982, 0.7652], ["Ca", 0.9029, 0.5988, 0.3111], ["O", 0.176, 0.7636, 0.7686], ["Ca", 0.0297, 0.1879, 0.5612], ["Ca", 0.6072, 0.0978, 0.3838], ["O", 0.9211, 0.032, 0.4257], ["Si", 0.5113, 0.2621, 0.6946], ["Si", 0.8876, 0.1458, 0.7289], ["Ca", 0.7855, 0.4763, 0.6123], ["H", 0.4819, 0.5089, 0.2308], ["H", 0.0999, 0.2935, 0.2044], ["H", 0.5901, 0.1633, 0.197], ["H", 0.9959, 0.5452, 0.2228], ["H", 0.6225, 0.7863, 0.9219], ["H", 0.07, 0.8986, 0.8549], ["H", 0.0952, 0.2659, 0.8891], ["H", 0.7989, 0.5715, 0.8899]]}, "structure_after_r2scan": {"lattice_angstrom": [[11.424, 0.0, 0.0], [-5.712, 9.894, 0.0], [0.0, 0.0, 26.57]], "sites_fractional": [["W", 0.155, 0.6011, 0.0564], ["Se", 0.8213, 0.2679, 0.9937], ["Se", 0.8222, 0.2673, 0.1197], ["W", 0.3208, 0.9328, 0.056], ["Se", 0.9874, 0.6002, 0.9938], ["Se", 0.9881, 0.601, 0.1195], ["W", 0.1556, 0.1005, 0.0561], ["Se", 0.8206, 0.7656, 0.9939], ["Se", 0.8211, 0.7674, 0.1198], ["W", 0.3204, 0.4329, 0.0565], ["Se", 0.988, 0.1006, 0.9934], ["Se", 0.9878, 0.0995, 0.1182], ["W", 0.4874, 0.7678, 0.0562], ["Se", 0.1549, 0.4347, 0.9939], ["Se", 0.1546, 0.4344, 0.1193], ["W", 0.4885, 0.2679, 0.0569], ["Se", 0.1542, 0.9333, 0.9933], ["Se", 0.1551, 0.934, 0.1193], ["W", 0.6547, 0.5994, 0.0574], ["Se", 0.3222, 0.2676, 0.9935], ["Se", 0.321, 0.267, 0.1197], ["W", 0.8203, 0.933, 0.0561], ["Se", 0.4885, 0.5997, 0.9945], ["Se", 0.4867, 0.6008, 0.119], ["W", 0.6552, 0.1012, 0.0568], ["Se", 0.3208, 0.7664, 0.9928], ["Se", 0.3213, 0.7675, 0.1194], ["W", 0.8206, 0.4335, 0.057], ["Se", 0.4884, 0.1011, 0.9937], ["Se", 0.4864, 0.0992, 0.1188], ["W", 0.9878, 0.7674, 0.0567], ["Se", 0.6547, 0.4338, 0.9939], ["Se", 0.6545, 0.4329, 0.1206], ["W", 0.9881, 0.2678, 0.0563], ["Se", 0.6544, 0.9353, 0.9936], ["Se", 0.6543, 0.9336, 0.1195], ["Si", 0.906, 0.147, 0.4667], ["O", 0.9558, 0.7123, 0.5913], ["O", 0.12, 0.8583, 0.852], ["O", 0.9742, 0.4924, 0.2547], ["O", 0.4188, 0.9771, 0.6514], ["O", 0.666, 0.5001, 0.3081], ["O", 0.3743, 0.9969, 0.8157], ["Si", 0.6741, 0.5337, 0.8139], ["O", 0.9592, 0.784, 0.4713], ["O", 0.0454, 0.89, 0.6643], ["Si", 0.5185, 0.6741, 0.8486], ["O", 0.5048, 0.8498, 0.7113], ["O", 0.5915, 0.6872, 0.3022], ["Ca", 0.6863, 0.2135, 0.5006], ["O", 0.5467, 0.8456, 0.6186], ["O", 0.4892, 0.4889, 0.4875], ["O", 0.7958, 0.6817, 0.6651], ["O", 0.3641, 0.8433, 0.5377], ["O", 0.2553, 0.2262, 0.3932], ["O", 0.3928, 0.5537, 0.5688], ["O", 0.2057, 0.2031, 0.613], ["Ca", 0.3047, 0.8439, 0.357], ["O", 0.3341, 0.7915, 0.441], ["O", 0.3811, 0.5929, 0.8815], ["Si", 0.2164, 0.9178, 0.7989], ["Ca", 0.4097, 0.4115, 0.6224], ["Ca", 0.6007, 0.4666, 0.4029], ["O", 0.7749, 0.2751, 0.3325], ["Si", 0.9205, 0.8057, 0.6268], ["Ca", 0.7042, 0.854, 0.6685], ["Ca", 0.1308, 0.095, 0.6994], ["O", 0.8471, 0.5567, 0.4047], ["Ca", 0.2357, 0.6158, 0.5751], ["Si", 0.2247, 0.4951, 0.8647], ["Si", 0.218, 0.6361, 0.4589], ["O", 0.7711, 0.0447, 0.2642], ["Ca", 0.1244, 0.9329, 0.3087], ["Ca", 0.7598, 0.3287, 0.7513], ["O", 0.6466, 0.7728, 0.8847], ["O", 0.6709, 0.9399, 0.3683], ["Si", 0.6755, 0.5828, 0.7038], ["Ca", 0.1239, 0.0198, 0.4386], ["O", 0.1475, 0.558, 0.4086], ["O", 0.6159, 0.3552, 0.4862], ["O", 0.5362, 0.0154, 0.4688], ["Ca", 0.5628, 0.2489, 0.2932], ["Ca", 0.1627, 0.5476, 0.3056], ["O", 0.5387, 0.1858, 0.7322], ["O", 0.6003, 0.4662, 0.5739], ["Si", 0.2434, 0.1369, 0.565], ["O", 0.5899, 0.5607, 0.2193], ["Si", 0.4387, 0.846, 0.6569], ["O", 0.132, 0.7356, 0.3066], ["O", 0.2755, 0.9715, 0.479], ["O", 0.9683, 0.8056, 0.3718], ["Ca", 0.1159, 0.8213, 0.5304], ["Ca", 0.3843, 0.6313, 0.735], ["Ca", 0.9244, 0.4046, 0.3937], ["O", 0.3753, 0.2677, 0.5393], ["O", 0.1102, 0.0553, 0.5312], ["O", 0.548, 0.5545, 0.8279], ["Ca", 0.4066, 0.2061, 0.795], ["O", 0.1249, 0.6291, 0.5051], ["O", 0.379, 0.29, 0.7131], ["O", 0.1407, 0.4662, 0.7093], ["Si", 0.4333, 0.5935, 0.325], ["O", 0.6318, 0.3795, 0.8077], ["O", 0.0672, 0.3403, 0.3489], ["O", 0.5016, 0.7548, 0.8032], ["O", 0.8013, 0.605, 0.8549], ["O", 0.549, 0.6034, 0.694], ["Si", 0.4509, 0.5969, 0.5127], ["O", 0.9564, 0.5149, 0.6656], ["O", 0.6512, 0.2447, 0.2166], ["Ca", 0.8117, 0.857, 0.3468], ["O", 0.3203, 0.5772, 0.478], ["O", 0.5766, 0.748, 0.5033], ["O", 0.0299, 0.2464, 0.7638], ["Si", 0.3406, 0.1665, 0.3641], ["O", 0.739, 0.6139, 0.7603], ["Ca", 0.18, 0.2603, 0.3008], ["Ca", 0.214, 0.3865, 0.417], ["O", 0.9728, 0.4459, 0.7836], ["Si", 0.8821, 0.7099, 0.4189], ["O", 0.8454, 0.8757, 0.5999], ["O", 0.645, 0.4284, 0.689], ["O", 0.3248, 0.1766, 0.303], ["O", 0.8207, 0.0803, 0.5203], ["Ca", 0.82, 0.8556, 0.5019], ["O", 0.8252, 0.7426, 0.2675], ["Si", 0.6717, 0.6177, 0.2729], ["O", 0.4443, 0.5379, 0.3798], ["Ca", 0.5426, 0.7639, 0.415], ["Si", 0.0177, 0.4147, 0.665], ["O", 0.0714, 0.3981, 0.6114], ["O", 0.8941, 0.0365, 0.7033], ["O", 0.1943, 0.0305, 0.7705], ["O", 0.7375, 0.7122, 0.4203], ["O", 0.298, 0.0351, 0.5832], ["O", 0.8217, 0.207, 0.4363], ["O", 0.1251, 0.5444, 0.8819], ["O", 0.2557, 0.0057, 0.3772], ["O", 0.9987, 0.0358, 0.3091], ["O", 0.3316, 0.4871, 0.2846], ["Ca", 0.0258, 0.6254, 0.8358], ["O", 0.0535, 0.2707, 0.4834], ["Ca", 0.9126, 0.0024, 0.2338], ["Ca", 0.8754, 0.1349, 0.3456], ["O", 0.2246, 0.4871, 0.8005], ["O", 0.8954, 0.2703, 0.6889], ["Ca", 0.1128, 0.7385, 0.6875], ["O", 0.192, 0.3432, 0.8823], ["O", 0.4821, 0.2276, 0.6363], ["O", 0.3917, 0.709, 0.3343], ["O", 0.4793, 0.0185, 0.3174], ["O", 0.0431, 0.2376, 0.2295], ["Si", 0.4486, 0.0862, 0.6071], ["O", 0.2881, 0.7131, 0.655], ["Ca", 0.5693, 0.9038, 0.2913], ["Si", 0.5268, 0.3909, 0.522], ["O", 0.7576, 0.1262, 0.7646], ["O", 0.5756, 0.1213, 0.5725], ["Ca", 0.5944, 0.9331, 0.5448], ["Ca", 0.5399, 0.9695, 0.7807], ["Ca", 0.8428, 0.2654, 0.25], ["Si", 0.3785, 0.9177, 0.4836], ["O", 0.5001, 0.2445, 0.3791], ["Si", 0.085, 0.4093, 0.7671], ["Ca", 0.9076, 0.6107, 0.3125], ["O", 0.1607, 0.7741, 0.77], ["Ca", 0.0266, 0.201, 0.5659], ["Ca", 0.609, 0.1099, 0.3839], ["O", 0.9158, 0.028, 0.4369], ["Si", 0.5028, 0.2721, 0.6948], ["Si", 0.886, 0.1553, 0.7313], ["Ca", 0.7915, 0.5044, 0.6108], ["H", 0.4933, 0.5185, 0.2251], ["H", 0.1001, 0.3034, 0.2049], ["H", 0.5931, 0.1543, 0.2045], ["H", 0.0139, 0.5641, 0.2302], ["H", 0.6297, 0.765, 0.9204], ["H", 0.1506, 0.9134, 0.8817], ["H", 0.0985, 0.2739, 0.8821], ["H", 0.7985, 0.6677, 0.8787]]}, "definitions": "The barrier for holes is the channel's valence edge less the insulator's, and that for electrons is the insulator's conduction edge less the channel's. By our own rule, the glass's valence edge passes over one filled level for every 20 anions, which in oxides usually puts it 0.2 to 0.7 eV under the highest, and with nitrogen can put it further. Its conduction edge passes over up to as many empty levels that are spread over fewer than ten atoms.", "run_times": ["r²SCAN and HSE06 on the channel in our DFT code, 2 runs (3 to 12 atoms): 24 to 45 s each on 16 vCPUs (AMD EPYC, Intel Xeon).", "melt, quench and vibrations of the glass with PET-MAD, 6 runs (113 atoms): 1,828 to 2,548 s each on 4 vCPUs (AMD EPYC).", "r²SCAN relaxation of the glass in our DFT code, 6 runs (113 atoms): 233 to 663 s each on 16 vCPUs (AMD EPYC, Intel Xeon).", "levels of the glass in our DFT code, once with HSE06 and twice with dielectric-dependent PBE0, 6 runs (113 atoms): 206 to 513 s each on 16 vCPUs (AMD EPYC, Intel Xeon).", "melt and quench of the film with PET-MAD, 16 runs (144 atoms): 1,176 to 3,022 s each on 4 vCPUs (AMD EPYC, Intel Xeon).", "relaxation of the sheet on the film with PET-MAD and D3, 16 runs (180 atoms): 320 to 656 s each on 4 vCPUs (AMD EPYC, Intel Xeon).", "r²SCAN+rVV10 relaxation of the stack in our DFT code, 16 runs (180 atoms): 82 to 363 s each on 16 vCPUs (AMD EPYC, Intel Xeon)."]}